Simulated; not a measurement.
{"formula": "CuInZrSe3", "space_group": "P2_1/m", "property": "refractive index and optical absorption", "method": {"name": "r²SCAN by independent particles, moved to HSE06's gap, without excitons, local fields, phonons or spin–orbit coupling", "program": "dft", "known_error": "In our tests on 54 crystals with direct gaps over 1.2 eV, it missed the refractive index measured below the gap by 3% on average, while Abbe numbers were about a quarter too high, and absorption near the edge was often only half the measured."}, "notes": ["The onsets share the error of HSE06's gap. In our tests on nine compounds of Cu with an early transition metal, HSE06 was usually too wide, by 0.3 eV on average, and in two such oxides of Ag it was within 0.25.", "Coordinates of k are in the reciprocal axes of the conventional cell.", "The remaining notes are on the crystal's structure and ground state.", "r²SCAN puts Cu's and Ag's filled d levels too high, so such a compound's gap is typically 0.6 to 1.1 eV too narrow, and can close."], "caution": "Some of these results are doubtful; see the notes after them.", "structure": {"cell": {"a": 8.733, "b": 3.86, "c": 9.292, "beta": 110.12}, "sites": [["Cu", "2e", 0.0817, 0.25, 0.0988], ["In", "2e", 0.2167, 0.25, 0.7503], ["Zr", "2e", 0.6877, 0.25, 0.6658], ["Se", "2e", 0.1108, 0.25, 0.3681], ["Se", "2e", 0.5385, 0.25, 0.3473], ["Se", "2e", 0.7786, 0.25, 0.9663]], "relaxed_in": "r²SCAN", "starting_structure": "a calculated one from the Alexandria database"}, "values": {"refractive_index_at_long_wavelengths": 3.39, "electronic_permittivity": 11.5, "refractive_index_at_589_nm": 4.5, "refractive_index_at_589_nm_by_polarisation": {"at 6° from a": 3.85, "along b": 4.15, "nearly perpendicular to the ab plane": 5.35}, "birefringence_at_long_wavelengths": 0.15, "birefringence_at_589_nm": 1.498, "abbe_number": null, "onset_of_direct_absorption_at_1_per_μm_eV": 0.97, "onset_above_band_gap_eV": 0.32, "onset_of_direct_absorption_at_10_per_μm_eV": 2.06, "direct_absorption_at_589_nm_per_μm": 14, "efficiency_of_an_ideal_solar_cell_0.5_μm_thick_by_direct_absorption_percent": 17.0}, "ground_state": {"method": "r²SCAN", "program": "dft", "energy_above_hull_meV_per_atom": 61, "magnetic_order": "none"}, "notes_on_the_results": {"notes": ["Every transition is moved up by 0.29 eV, which makes the least direct gap 0.70 eV, as in HSE06. The band gap in HSE06 is 0.65 eV, and without phonons nothing is absorbed between the two.", "The transition across r²SCAN's least direct gap, at the zone-boundary point k = (0.5, 0, −0.5), is forbidden or nearly so: its Kane energy 2|p|²/m is under 0.01 eV. The first transition at that point whose mean Kane energy is 1 eV or more lies 1.50 eV higher.", "Some polarisation reaches 1 per μm at 0.90 eV, and at 1.16 eV all of them do, a spread of 0.26 eV. The first polarisation lies along b and the last nearly perpendicular to the ab plane, 90° apart.", "Up to 8 eV, the mean ε₂, smoothed by 0.1 eV, has peaks of 15 at 2.6 eV and 10 at 5.3 eV.", "Light of 589 nm lies above the direct gap, so the index there is the real part of a complex one, which we haven't tested and which can change fast with the wavelength. The mean index rises by 0.1713 from 656 to 486 nm, for an Abbe number of 20.5, which doesn't count, since the crystal absorbs at or near those wavelengths.", "Sunlight (AM1.5G) offers 61.1 mA/cm² above the band gap of 0.65 eV, of which a film 500 nm thick on a mirror, with no reflection at its front, absorbs 50.2 by direct transitions. With only the radiative loss of a perfect absorber with that gap, a film's efficiency would be 17.0%."]}, "run_times": {"this_property": ["HSE06 single point with band energies (12 atoms, 63 k-points, bands at 5 k-points): 45 s on 16 vCPUs (AMD EPYC).", "HSE06 single point (12 atoms, 63 k-points): 37 s on 16 vCPUs (AMD EPYC).", "r²SCAN single point with independent-particle optics (12 atoms, 120 k-points, 157 bands, k·p interpolation between the k-points): 2.1 min on 4 vCPUs (AMD EPYC).", "r²SCAN single point with independent-particle optics (12 atoms, 120 k-points, 1 k-point for the optics, 26 empty bands): 44 s on 4 vCPUs (AMD EPYC).", "Together these used 33 vCPU-minutes."]}}